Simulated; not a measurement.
{"formula": "Sn6Sb2AsTe3", "space_group": "C2/m", "property": "plasma frequency and Fermi velocity", "method": {"name": "r²SCAN+rVV10", "program": "The DFT code and BoltzTraP2 26.3.1", "known_error": "In our tests on 28 metals, its plasma frequencies missed the measured ones by 13% in the median and were mostly too high, most of all in the magnets Fe and FeSn, at 1.7 and 2.6 times the measured."}, "notes": ["BoltzTraP2 interpolated the bands from 11034 irreducible k-points. The sums over the Fermi surface are at 300 K, without spin–orbit coupling. The plasma frequency is Drude's, unscreened. All electrons are taken to have one mean free path λ, which isn't calculated. Correlations that make electrons heavier are left out."], "structure": {"cell": {"a": 7.485, "b": 12.908, "c": 7.561, "beta": 108.68}, "sites": [["Sn", "4i", 0.2421, 0, 0.7661], ["Sn", "8j", 0.2352, 0.1594, 0.23], ["Sb", "4g", 0, 0.3342, 0], ["As", "2a", 0, 0, 0], ["Te", "2d", 0, 0.5, 0.5], ["Te", "4h", 0, 0.1699, 0.5]], "relaxed_in": "r²SCAN+rVV10", "starting_structure": "a calculated one from the Alexandria database"}, "values": {"plasma_frequency_eV": 5.58, "rms_fermi_velocity_1e5_m_per_s": 7.86, "resistivity_times_mean_free_path_1e-16_ohm_m2": 13.6, "lowest_plasma_frequency_eV": 5.11, "highest_plasma_frequency_eV": 6.11, "resistivity_times_mean_free_path_along_best_axis_1e-16_ohm_m2": 11.8, "resistivity_times_mean_free_path_along_worst_axis_1e-16_ohm_m2": 15.8}, "ground_state": {"method": "r²SCAN+rVV10", "program": "dft", "energy_above_hull_meV_per_atom": 38, "magnetic_order": "none"}, "notes_on_the_results": {"notes": ["The plasma frequency is 6.11 eV at 8° from [10−1], 5.49 along b and 5.11 at 8° from [101], with a root mean square of 5.58. On their own k-mesh, these sums have 0.56 states per eV and atom at the Fermi level.", "The resistivity times λ is 11.8 × 10⁻¹⁶ Ω m² at 6° from [10−1], 13.9 along b and 15.8 at 6° from [101], with a harmonic mean of 13.6."]}, "run_times": {"this_property": ["r²SCAN+rVV10 single point with band energies, 18 runs (12 atoms, 135 k-points): from 13 s (bands at 75 k-points) to 1.9 min (bands at 1,839 k-points) on 16 vCPUs, summing to 17 min.", "BoltzTraP2, band interpolation and Boltzmann transport, 4 runs (12 atoms): from 9 s (5 bands, 75 irreducible k-points) to 22 s (6 bands, 1,241 irreducible k-points) on 4 vCPUs (AMD EPYC), summing to 58 s.", "BoltzTraP2, band interpolation and Boltzmann transport, 2 runs (12 atoms, 6 bands): 42 s (3,913 irreducible k-points) and 5.9 min (11,034 irreducible k-points) on 32 vCPUs (AMD EPYC).", "Together these used 8.1 vCPU-hours."]}}